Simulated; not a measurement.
{"formula": "SrCa3La2Sb2O12", "space_group": "P1", "property": "Bader charges", "method": {"name": "r²SCAN, with Bader's analysis of the density", "program": "our DFT code", "known_error": "In our tests on over 100 crystals, our DFT code's and VASP's mean charges of an element differed by 0.01 e in the median, and by about 0.3 e at most, in perchlorates, where our DFT code's match a calculation with all the electrons."}, "notes": ["Sites are numbered by element in the order of the structure's list, and are given only where an element's atoms differ by 0.05 e or more.", "A Bader charge is not an oxidation state: in a salt it's usually smaller, and in an alloy it also counts how the atoms share the space.", "Our own script averages the atoms' charges, and gives any maximum of the density on a bond between two like atoms of a non-metal or metalloid to those atoms.", "The values leave out spin–orbit coupling.", "The remaining notes are on the crystal's structure and ground state.", "The gap in r²SCAN is typically 20 to 30% too narrow, by our tests."], "structure": {"cell": {"a": 5.719, "b": 5.911, "c": 8.215, "alpha": 90.05, "beta": 90.09, "gamma": 90.08}, "sites": [["Sr", "1a", 0.0003, -0.0008, 0.0018], ["Ca", "1a", 0.4883, 0.9548, 0.7495], ["Ca", "1a", 0.5005, 0.4031, 0.5016], ["Ca", "1a", 0.9864, 0.4476, 0.2534], ["La", "1a", 0.4722, 0.5019, -0.0004], ["La", "1a", 0.9754, 0.8988, 0.4981], ["Sb", "1a", 0.4854, 0.9536, 0.2541], ["Sb", "1a", 0.9897, 0.4506, 0.7476], ["O", "1a", 0.1005, 0.4926, 0.5199], ["O", "1a", 0.1749, 0.7249, 0.8073], ["O", "1a", 0.2042, 0.7662, 0.2124], ["O", "1a", 0.2703, 0.2682, 0.8039], ["O", "1a", 0.314, 0.2365, 0.1923], ["O", "1a", 0.3811, 1.0058, 0.4827], ["O", "1a", 0.5756, 0.9071, 0.0221], ["O", "1a", 0.6663, 0.6747, 0.3161], ["O", "1a", 0.7103, 0.6369, 0.6944], ["O", "1a", 0.7704, 0.1334, 0.3021], ["O", "1a", 0.8131, 0.1709, 0.6892], ["O", "1a", 0.8798, 0.4209, 0.9792]], "relaxed_in": "r²SCAN", "starting_structure": "a calculated one from the Materials Project"}, "values": {"mean_charges_e": {"Sr": 1.62, "Ca": 1.59, "La": 2.16, "Sb": 3.03, "O": -1.4}, "charges_of_unlike_sites_e": {"Ca1": 1.57, "Ca2": 1.62, "Ca3": 1.57}, "mean_basin_volumes_Å3": {"Sr": 16.4, "Ca": 11.5, "La": 18.5, "Sb": 8.8, "O": 14.3}}, "ground_state": {"method": "r²SCAN", "program": "our DFT code", "energy_above_hull_meV_per_atom": 0, "magnetic_order": "none"}, "run_times": {"this_property": ["Our DFT code, r²SCAN single point with Bader charges (20 atoms, 150 k-points): 30 s on 16 vCPUs (AMD EPYC)."]}}